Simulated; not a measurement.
{"material": "amorphous Ta₄₃Zr₃₈Ti₁₉ oxide", "family": "optical oxide films and glasses", "design": {"base": "Ta", "second": "Zr", "second_percent": 38, "third": "Ti", "third_percent": 19, "fourth": null, "fourth_percent": 0}, "nominal_atomic_percent": {"O": 68.9, "Ta": 13.37, "Ti": 5.91, "Zr": 11.82}, "method": "One cell of this glass, which learned potentials quenched from the melt and DFT then relaxed. One cell's values scatter about the glass's. Springs kept the hot anions from pairing. So fast a quench leaves more disorder than a real glass has, and the composition may really crystallise or unmix. VASP then calculated the cells in r²SCAN+rVV10 at one k-point, without spin. A cell counts as relaxed if no force is over 0.15 eV/Å. A learned potential proposes how the ions follow a strain or a field, and directions in which it slides are pinned. That can leave one cell's modulus a fifth too high. The moduli are Voigt's averages, an upper bound. Neighbours are counted within 1.32 times the cation's usual distance to its three nearest anions, and their means are over the cations. The mean bond length averages each kind of bond's median. The formation energy is from the elements' crystals and molecules, whose runs had their own cutoff and k-meshes, with no correction. The electrons' responses are plain r²SCAN's. The spectrum is of independent electrons on a finer mesh, with the empty bands raised by HSE06's shift. Tauc's line is fitted where α is 30,000 to 200,000 per cm, and no gap is given where it ends well below the cells' lowest transitions. The index is at 633 nm, from ε∞ in a finite field, with that spectrum's dispersion.", "check_against_measurements": {"summary": "Against measurements on dense films and bulk glasses of oxides and oxynitrides, this method's mean error, and its root-mean-square error in a change, were: density 1% low and 5% (45 cases); Young's modulus 18% low and 21% (29 cases); index 1% high and 3% (34 cases); dielectric constant κ 3% low and 37% (76 cases); Tauc gap 13% low and 23% (31 cases, and 1 with no value). Over amorphous materials of all sorts, they were 1% high and 2% for 50 bond lengths, and 1% high and 13% for 53 coordination numbers. No formation energy or thermal conductivity was compared.", "properties": {"density": {"bar": "met", "least_change_taken_as_resolved": "12%"}, "Young's modulus": {"bar": "missed, with an error in a change of 21% (23% among films), against a bar of 11% and 64% for predicting no change", "least_change_taken_as_resolved": "26%"}, "refractive index": {"bar": "missed, with an error in a change of 4.1% among films, against a bar of 3.5% and 19% for predicting no change", "least_change_taken_as_resolved": "7%"}, "dielectric constant κ": {"bar": "missed, with an error in a change of 37% (45% among films), against a bar of 15% and 90% for predicting no change", "least_change_taken_as_resolved": "57%"}, "Tauc gap": {"bar": "missed, with an error in a change of 23%, against a bar of 9% and 39% for predicting no change", "least_change_taken_as_resolved": "26%"}, "mean bond length": {"bar": "missed, with an error in a change of 2.7% among films, against a bar of 2% and 22% for predicting no change", "least_change_taken_as_resolved": "4%"}, "mean coordination number": {"bar": "missed, with an error in a change of 13% (15% among films), against a bar of 10% and 69% for predicting no change", "least_change_taken_as_resolved": "17%"}}}, "known_limit": "In the comparison with measurements, five of nine films with much La or Zr had a calculated κ of 1.6 to 1.8 times the measured one, though two of LaLuO₃ had a third too little. So a rise in κ that comes from adding either may not be real.", "atoms_in_the_cell": {"O": 71, "Ta": 14, "Ti": 6, "Zr": 12}, "density_g_per_cm3": 6.519, "youngs_modulus_gpa": 120.951, "mean_coordination": 6.0, "mean_bond_length_angstrom": 2.034, "formation_energy_ev_per_atom": -3.291, "static_dielectric_constant": 21.721, "refractive_index": 2.208, "tauc_gap_ev": 4.493, "bulk_modulus_gpa": 102.936, "shear_modulus_gpa": 46.371, "electronic_dielectric_constant": 4.675, "hse06_gap_between_levels_at_gamma_ev": 4.502, "failures": [], "structure_from_the_learned_potential": {"cubic_cell_side_angstrom": 10.973, "positions_angstrom": {"O": [[9.76, 10.545, 8.877], [8.318, 2.502, 5.476], [7.402, 3.234, 0.745], [0.112, 2.598, 10.876], [10.097, 3.982, 4.803], [10.648, 8.519, 3.823], [1.262, 9.987, 6.528], [5.453, 9.906, 2.707], [4.323, 5.382, 8.116], [9.189, 5.379, 7.172], [4.679, 7.955, 8.569], [7.089, 2.346, 3.1], [6.338, 0.46, 4.961], [5.306, 7.181, 3.623], [6.243, 5.571, 6.158], [2.652, 10.071, 9.055], [5.978, 7.909, 6.311], [8.81, 0.439, 2.773], [6.104, 5.512, 1.232], [0.482, 5.261, 0.441], [9.637, 2.846, 2.149], [2.109, 8.005, 10.574], [8.971, 5.701, 1.399], [7.148, 7.566, 0.025], [5.268, 3.615, 10.116], [7.708, 7.61, 8.05], [0.832, 1.127, 8.28], [6.872, 4.816, 3.815], [0.3, 3.979, 7.276], [6.571, 0.545, 1.198], [6.524, 1.572, 9.461], [0.299, 6.456, 5.861], [2.779, 6.874, 2.563], [4.384, 4.662, 2.84], [4.34, 9.494, 5.321], [2.289, 9.333, 1.926], [2.161, 2.288, 5.438], [7.387, 3.535, 7.44], [5.162, 10.472, 7.539], [2.428, 7.618, 6.81], [0.463, 0.791, 3.275], [7.782, 10.635, 7.207], [8.245, 8.872, 1.798], [10.039, 8.601, 6.717], [9.696, 7.183, 9.897], [2.694, 5.174, 5.456], [7.098, 9.891, 9.957], [4.674, 8.017, 1.142], [3.518, 0.65, 3.577], [3.159, 2.425, 9.977], [9.548, 10.866, 5.065], [0.799, 10.706, 10.838], [8.929, 0.971, 10.774], [1.904, 5.412, 9.331], [2.801, 0.8, 0.861], [8.559, 6.635, 4.531], [10.934, 7.799, 1.03], [4.539, 10.384, 10.872], [2.683, 3.579, 7.764], [4.884, 2.423, 1.725], [2.07, 3.072, 2.727], [9.138, 4.262, 10.032], [9.232, 2.09, 8.407], [4.96, 2.834, 4.789], [7.331, 8.904, 4.664], [3.531, 5.328, 0.165], [10.619, 1.823, 6.155], [6.73, 5.566, 9.168], [2.031, 8.46, 4.325], [0.462, 6.98, 8.343], [0.323, 6.05, 3.135]], "Ta": [[9.382, 3.33, 6.937], [6.233, 9.959, 6.084], [2.101, 1.25, 2.557], [1.016, 7.768, 2.623], [9.451, 7.114, 7.848], [2.627, 9.902, 10.949], [3.523, 4.229, 9.483], [9.946, 4.17, 0.714], [4.322, 6.191, 1.57], [6.172, 3.927, 2.242], [0.74, 6.779, 10.256], [7.852, 0.243, 9.033], [5.845, 6.63, 7.903], [10.804, 1.037, 9.937]], "Ti": [[8.121, 1.542, 1.434], [6.705, 6.91, 4.799], [1.404, 2.459, 7.028], [8.745, 7.376, 0.651], [10.173, 5.749, 4.533], [0.989, 8.302, 5.811]], "Zr": [[1.811, 5.603, 7.202], [3.172, 3.703, 4.354], [8.912, 9.517, 3.652], [3.949, 8.737, 3.46], [7.238, 3.697, 9.504], [4.759, 1.585, 10.827], [9.83, 1.814, 4.078], [6.264, 9.277, 0.784], [6.618, 3.635, 5.458], [10.396, 10.755, 6.914], [3.547, 9.253, 7.511], [5.538, 0.903, 3.185]]}}, "structure_relaxed_by_dft": {"cubic_cell_side_angstrom": 10.876, "positions_angstrom": {"O": [[9.885, 10.544, 8.922], [8.289, 2.526, 5.369], [7.313, 3.289, 0.769], [0.076, 2.932, 10.554], [10.118, 3.946, 4.75], [10.416, 8.305, 3.801], [1.364, 9.883, 6.594], [5.521, 9.782, 2.677], [3.996, 5.478, 8.016], [9.135, 5.285, 7.16], [4.539, 7.987, 8.519], [6.973, 2.395, 3.101], [6.273, 0.465, 4.944], [5.232, 7.199, 3.482], [6.021, 5.467, 6.106], [2.578, 9.948, 9.168], [5.803, 7.839, 6.242], [8.662, 0.503, 2.828], [5.995, 5.536, 1.24], [0.424, 5.306, 0.541], [9.594, 2.837, 2.127], [2.187, 7.749, 10.494], [8.857, 5.75, 1.516], [7.075, 7.472, 0.078], [5.154, 3.507, 9.957], [7.593, 7.491, 7.901], [0.96, 1.158, 8.25], [6.67, 4.817, 3.81], [0.387, 3.935, 7.181], [6.497, 0.619, 1.177], [6.565, 1.556, 9.388], [0.289, 6.411, 5.786], [2.758, 6.982, 2.595], [4.188, 4.656, 2.761], [4.257, 9.461, 5.319], [2.175, 9.328, 1.816], [2.199, 2.062, 5.347], [7.291, 3.488, 7.333], [5.042, 10.475, 7.48], [2.489, 7.538, 6.621], [0.407, 0.465, 3.336], [7.735, 10.505, 7.229], [8.261, 8.832, 1.799], [9.991, 8.591, 6.686], [9.606, 7.167, 9.751], [2.507, 4.875, 5.309], [7.51, 9.801, 10.044], [4.487, 8.116, 0.913], [3.403, 0.297, 3.356], [2.981, 2.376, 10.121], [9.457, 10.782, 5.125], [0.806, 0.414, 0.517], [8.958, 1.151, 10.746], [1.703, 5.164, 9.269], [3.304, 0.382, 0.785], [8.418, 6.479, 4.629], [10.812, 7.823, 0.961], [4.963, 10.176, 10.382], [2.813, 3.401, 7.715], [4.793, 2.415, 1.7], [1.939, 2.577, 2.499], [8.93, 4.424, 9.965], [9.203, 2.1, 8.327], [4.823, 2.719, 4.555], [7.249, 8.801, 4.68], [3.465, 5.33, 0.182], [10.587, 1.801, 6.108], [6.468, 5.541, 9.089], [1.875, 8.593, 4.244], [0.529, 6.942, 8.204], [0.379, 5.965, 3.051]], "Ta": [[9.349, 3.335, 6.841], [6.193, 9.885, 6.099], [1.878, 0.742, 2.224], [0.941, 7.738, 2.579], [9.358, 7.067, 7.756], [3.207, 9.455, 10.863], [3.354, 4.098, 9.494], [9.786, 4.22, 0.727], [4.246, 6.227, 1.58], [6.015, 3.909, 2.22], [0.727, 6.696, 10.123], [7.96, 0.307, 9.011], [5.61, 6.586, 7.809], [10.853, 1.219, 9.953]], "Ti": [[8.058, 1.613, 1.469], [6.559, 6.796, 4.748], [1.484, 2.419, 6.933], [8.715, 7.364, 0.659], [10.092, 5.721, 4.444], [0.969, 8.211, 5.778]], "Zr": [[1.92, 5.531, 7.117], [2.972, 3.454, 4.095], [8.805, 9.494, 3.698], [3.842, 8.851, 3.475], [7.136, 3.714, 9.374], [4.794, 1.499, 10.698], [9.864, 1.776, 4.061], [6.358, 9.227, 0.779], [6.494, 3.505, 5.37], [10.417, 10.704, 6.939], [3.405, 9.294, 7.429], [5.41, 0.887, 3.146]]}}, "run_times": ["melt and quench on the learned potential PET-MAD-S 1.6 (with VASP's single points, to correct its pressure), 6 runs (96 to 103 atoms): 5,026 to 6,071 s each on 4 vCPUs (AMD EPYC, Intel Xeon).", "r²SCAN+rVV10 relaxation in VASP, 6 runs (96 to 103 atoms): 363 to 1,959 s each on 16 vCPUs (AMD EPYC, Intel Xeon).", "r²SCAN response to a field in VASP, 4 runs (96 to 103 atoms): 1,404 to 3,561 s each on 16 vCPUs (AMD EPYC, Intel Xeon).", "r²SCAN+rVV10 force constants in VASP, 4 runs (96 to 103 atoms): 602 to 1,223 s each on 16 vCPUs (AMD EPYC, Intel Xeon).", "r²SCAN+rVV10 elastic constants in VASP, 6 runs (96 to 103 atoms): 1,070 to 2,890 s each on 16 vCPUs (AMD EPYC, Intel Xeon).", "HSE06 levels in VASP, 4 runs (96 to 103 atoms): 188 to 369 s each on 16 vCPUs (AMD EPYC, Intel Xeon).", "r²SCAN optical spectrum in VASP, 4 runs (96 to 103 atoms): 704 to 1,036 s each on 16 vCPUs (AMD EPYC, Intel Xeon)."]}